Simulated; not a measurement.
{"formula": "La2Pt3Ga6", "space_group": "P-62m", "property": "orbital make-up of the electronic states", "method": {"name": "r²SCAN, with Löwdin's projections of the states", "program": "our DFT code", "known_error": "In our tests on 61 crystals, our DFT code and VASP agreed within 0.05 eV on a centre and 1 point on a share nine times in ten, but another choice of orbitals often changes a share by 10 to 60% of itself, and typically moves a centre by 0.1 eV, or by 0.3 for an early metal's d and 0.7 for a metal's p."}, "notes": ["Our DFT code projects the states on free atoms' orbitals, made orthogonal by Löwdin's method, and our own script averages over energy, so counts and shares are approximate.", "A shell's centre is the mean energy of the middle 80% of its filled states, over all its element's atoms, and its marks are the means around their 10% and 90% points. Its count includes its share of the bonds, so a formally empty shell has one too.", "Energies are from the Fermi level, and states are counted down to −12 eV, or −17 for La 5d, Ga 4s and Ga 4p. A shell may have gaps between its marks, so its centre is a mean and needn't be a level. Weight in a distant band can pull a mark far out, and the centre too.", "Densities of states are of both spins, and are converged to about 5%, except beside narrow peaks and in dips. Those at the Fermi level are averaged over about 0.1 eV, so beside a steep edge they take in its tail.", "The rest of the states lies in shells that aren't named, such as most elements' outer s, or in no orbital, as between the atoms. Most metals' empty p shells aren't projected on, so their neighbours' counts and shares take in part of that weight.", "The d shell of La is wide enough to take in part of the neighbours' states, so its weight in the filled states and at the Fermi level can be too high.", "The f shell of La is empty in the free atom, so its count is mixed in from other states, and its weight in the filled states and at the Fermi level depends much on the projection.", "These states are calculated without spin–orbit coupling, which would split Pt 5d."], "structure": {"cell": {"a": 7.699, "c": 4.297}, "sites": [["La", "2c", "1/3", "2/3", 0], ["Pt", "3g", 0.3657, 0, 0.5], ["Ga", "3f", 0.1914, 0, 0], ["Ga", "3g", 0.6947, 0, 0.5]], "relaxed_in": "r²SCAN", "starting_structure": "a calculated one from the Alexandria database"}, "values": {"filled_shells": {"La 5d": {"electrons_per_atom": 2.0, "centre_eV": -2.69, "lower_mark_eV": -6.7, "upper_mark_eV": -0.3}, "La 4f": {"electrons_per_atom": 0.2, "centre_eV": -1.94, "lower_mark_eV": -4.8, "upper_mark_eV": -0.2}, "Pt 5d": {"electrons_per_atom": 8.9, "centre_eV": -3.57, "lower_mark_eV": -5.0, "upper_mark_eV": -2.0}, "Ga 4s": {"electrons_per_atom": 1.1, "centre_eV": -6.36, "lower_mark_eV": -9.5, "upper_mark_eV": -1.6}, "Ga 4p": {"electrons_per_atom": 2.0, "centre_eV": -3.31, "lower_mark_eV": -7.7, "upper_mark_eV": -0.4}}, "states_at_the_fermi_level_per_eV_per_atom": 0.47, "mean_states_per_eV_per_atom_in_ranges_from_the_fermi_level": {"−1.5 to 0 eV": 0.5, "−0.3 to 0 eV": 0.51, "0 to 0.3 eV": 0.5, "0 to 1.5 eV": 0.4}, "shares_at_the_fermi_level_percent": {"Ga 4p": 46, "La 5d": 25, "Pt 5d": 13, "Ga 4s": 6, "La 4f": 3, "the rest": 7}, "states_at_the_fermi_level_per_eV_per_atom_of_its_element": {"La 5d": 0.66, "La 4f": 0.088, "Pt 5d": 0.22, "Ga 4s": 0.052, "Ga 4p": 0.4}}, "ground_state": {"method": "r²SCAN", "program": "our DFT code", "energy_above_hull_meV_per_atom": 78, "magnetic_order": "none"}, "notes_on_the_results": {"notes": ["Within 1.5 eV of the Fermi level the density of states, per eV and atom and averaged over about 0.1 eV, is highest (0.61) at +0.40 eV. It stays above half of that from −2.88 to +1.13 eV, which reaches beyond those 1.5 eV. Within 1.5 eV of the Fermi level it is lowest (0.23) at +1.30 eV."]}, "run_times": {"this_property": ["Our DFT code, r²SCAN single point with density of states (11 atoms, 288 k-points, 1,500-point k-mesh for the density of states): 31 s on 16 vCPUs (AMD EPYC)."]}}